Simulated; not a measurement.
{"material": "amorphous SiO₂/largely crystalline HfO₂ with an oxide layer of 75% Y and 25% Nb", "family": "dipole layers between amorphous silica and largely crystalline hafnia", "design": {"dopant": "Nb", "codopant": "Y", "share": 75}, "added_cations_1e14_per_cm2": {"Nb": 1.81, "Y": 5.44}, "method": "Learned potentials made this structure. NEP89 quenched the two films, and PET-MAD relaxed them, and then, with every mass set to 25 u, melted the middle of the stack at 5000 K, held it at 3200 K for 4.5 ps, cooled it to 1400 K in 9 ps and then to 100 K, and relaxed it. r²SCAN at 500 eV (PAW, Γ point, dipole correction) then relaxed it for up to 12 steps, towards 0.12 eV/Å. Atoms tagged 0 stayed where the potentials put them, and those tagged 2 moved as one body. The undoped stacks' and crystalline oxides' values were calculated beforehand in the DFT code, with the same PAW files. A threshold shift is the vacuum step of a blank, which is the same stack with a layer of HfO₂, less this stack's.", "check_against_measurements": "This method missed its check: for six elements, differences between mean shifts were 0.32 V off, where 0.25 was allowed and predicting no change gives 0.44. That supports a large change's direction, and not its size. The other quantities are unchecked. No measured shift was compared for Nb. Measured with Y alone, in other stacks: −0.14 V for 0.1 nm of its oxide, and −0.22 V for 0.7 nm (Zheng et al., IEEE Transactions on Electron Devices, 2022).", "limits": "There is no silicon channel, gate metal or fixed charge, and the layer was put at the interface by hand. The potentials have no explicit long-range electrostatics. PET-MAD's energies favour large dipoles more than r²SCAN's do, so it probably exaggerates differences between layers. The slab's free faces can set its gap. The melt's height is fixed by an assumed volume for each oxide, which the added thickness mostly repeats.", "note": "This is one small glass. Its step scatters from glass to glass by 0.6 to 1.2 V, depending on the layer, so only the mean of many is a prediction. A state's shares are as the DFT code divides it among the atoms, and another division would give other shares.", "zero_of_the_shifts": "The blank only adds HfO₂ to HfO₂, which should shift nothing, yet its vacuum step lies 0.26 ± 0.05 V from that of the stack with no layer, for an unknown cause. So the zero of these shifts is unsure by about that much, and those from the blank were mostly more negative than the measured ones.", "threshold_shift_of_all_cells_V": {"mean": -0.374, "standard_error": 0.071, "cells": 128, "mean_from_the_stack_with_no_layer": -0.109}, "r2SCAN": {"vacuum_step_hafnia_less_silica_eV": 0.263, "slab_gap_eV": 3.466, "highest_filled_state_shares": {"Si": 0.0, "O": 0.95, "Hf": 0.05, "Y": 0.0, "Nb": 0.0}, "lowest_empty_state_shares": {"Si": 0.01, "O": 0.34, "Hf": 0.04, "Y": 0.02, "Nb": 0.59}, "threshold_shift_V": -1.879, "largest_force_left_eV_per_angstrom": 0.415, "dopants": {"Nb": {"effective_coordination_number": 4.46, "oxygen_bond_angstrom": 1.914, "share_of_its_oxygens_on_Si": 0.3, "share_of_its_oxygens_on_Hf": 0.4}, "Y": {"effective_coordination_number": 5.44, "oxygen_bond_angstrom": 2.283, "share_of_its_oxygens_on_Si": 0.33, "share_of_its_oxygens_on_Hf": 0.7}}, "Si_O_Si_bridges": 42, "oxygens_on_one_Si": 12, "O_O_bonds": 0}, "structure_from_the_learned_potentials": {"cell_angstrom": [10.5, 10.5, 29.0], "elements": "Si O Si O O O O O O Si O O O O Si Si O Si O Si O O O O Si O Si Si O O Si O O Si Si Si O O O Si O Si O O O Si Si Si Si O O O O O O O O O O O Si Si O O Si O O Si O O O O Hf O O O O O O O O O O O Hf Hf Hf O Hf O O O O O Hf Hf O O Hf O Hf O O O Hf O O O O Hf Hf O O Hf O O O O Hf Hf O O Hf Hf O O Hf O O Hf O O O Hf Hf O O O Hf O Hf O Hf O O O Y Y O O Y O Y O Nb Nb O O O Y O O Y O O O", "tags": "1110101011001010111000011000011000001001101011011110011011100010000111001111212221121112122211122121222212112221222121112112111221111221122122221111111111111111111111", "positions_angstrom": [[4.957, 8.825, 11.856], [0.435, 0.402, 10.085], [1.117, 9.401, 10.28], [9.895, 1.526, 6.036], [5.849, 3.001, 12.548], [2.95, 8.216, 5.314], [2.55, 8.994, 9.607], [3.954, 6.67, 8.738], [7.815, 1.38, 11.974], [8.596, 2.28, 16.903], [7.539, 0.433, 5.267], [5.524, 9.154, 5.239], [1.087, 6.639, 12.145], [8.316, 4.594, 7.679], [7.686, 10.286, 11.417], [4.426, 3.384, 8.562], [3.331, 2.556, 12.528], [7.261, 4.35, 8.933], [1.749, 2.516, 10.348], [0.412, 2.685, 6.579], [1.203, 8.597, 7.225], [1.874, 0.763, 8.203], [1.94, 2.366, 6.162], [7.685, 5.527, 10.026], [8.667, 5.392, 11.354], [10.326, 4.081, 6.014], [7.068, 9.426, 5.709], [8.041, 10.284, 8.308], [0.317, 2.795, 8.208], [4.958, 8.605, 10.227], [2.978, 3.191, 11.109], [9.375, 7.399, 7.259], [2.1, 6.208, 6.808], [9.219, 7.242, 5.642], [4.06, 9.236, 5.968], [2.875, 1.327, 7.013], [2.435, 4.71, 11.448], [3.12, 4.274, 8.233], [8.546, 5.795, 5.317], [7.172, 2.9, 11.644], [6.433, 9.545, 12.144], [1.636, 7.568, 6.035], [8.716, 6.731, 12.304], [5.764, 4.244, 8.208], [7.185, 3.055, 10.006], [4.527, 3.073, 13.542], [8.265, 1.59, 6.144], [3.926, 8.317, 9.002], [1.13, 5.592, 10.919], [4.299, 3.107, 10.161], [7.545, 10.231, 9.823], [0.289, 7.352, 5.109], [3.415, 0.221, 5.969], [10.153, 4.94, 10.846], [4.876, 7.494, 12.769], [9.588, 9.929, 7.973], [8.154, 4.077, 12.203], [3.783, 9.85, 12.362], [9.066, 9.676, 11.932], [7.849, 1.303, 7.723], [10.303, 8.498, 8.023], [2.657, 5.803, 8.283], [1.497, 6.002, 9.398], [7.112, 9.356, 7.341], [8.732, 4.411, 6.135], [4.313, 8.902, 7.52], [8.168, 8.371, 5.107], [1.002, 1.664, 9.213], [1.137, 9.194, 11.871], [0.066, 8.309, 9.618], [4.19, 2.051, 7.659], [7.878, 3.098, 5.643], [4.672, 9.008, 16.984], [6.43, 5.095, 18.146], [3.702, 7.324, 15.537], [3.81, 3.406, 17.044], [0.768, 4.236, 23.892], [4.834, 0.553, 17.354], [4.27, 4.236, 23.892], [0.769, 9.485, 23.892], [9.521, 1.826, 21.882], [7.657, 0.44, 20.252], [2.126, 3.67, 19.205], [7.77, 9.484, 23.891], [8.038, 5.627, 16.836], [6.316, 4.036, 19.867], [6.198, 7.24, 19.356], [4.271, 9.484, 23.892], [0.942, 9.793, 18.441], [6.02, 9.802, 22.072], [6.018, 1.828, 21.883], [9.521, 9.801, 22.071], [1.503, 5.672, 15.335], [7.646, 5.914, 20.291], [10.174, 8.141, 12.876], [2.519, 8.334, 23.463], [4.266, 7.044, 23.83], [4.949, 7.137, 17.849], [9.521, 3.085, 23.465], [6.426, 5.728, 15.475], [4.27, 5.669, 22.362], [7.772, 4.235, 23.893], [7.772, 7.043, 23.832], [4.271, 1.794, 23.839], [9.221, 1.55, 19.632], [2.52, 4.553, 22.074], [5.847, 9.203, 18.86], [0.827, 0.815, 20.136], [9.521, 4.549, 22.07], [6.02, 3.084, 23.465], [9.521, 8.333, 23.463], [8.807, 1.128, 15.747], [0.77, 7.043, 23.836], [4.272, 0.422, 22.366], [2.514, 7.08, 21.878], [2.302, 5.962, 17.781], [0.771, 1.794, 23.838], [4.167, 0.441, 20.249], [9.577, 6.742, 19.599], [1.801, 7.448, 16.373], [2.522, 1.832, 21.884], [4.937, 2.669, 19.432], [2.756, 1.813, 19.745], [2.52, 3.086, 23.467], [2.716, 8.762, 17.712], [3.272, 10.182, 15.322], [2.543, 5.524, 19.662], [6.021, 4.552, 22.074], [6.021, 7.077, 21.88], [5.905, 0.775, 19.142], [7.967, 7.481, 18.304], [0.302, 8.253, 19.493], [0.685, 5.685, 20.303], [7.771, 0.419, 22.365], [0.77, 5.671, 22.362], [9.848, 5.596, 17.914], [4.527, 5.648, 20.195], [7.77, 1.793, 23.834], [0.772, 0.422, 22.366], [2.298, 0.985, 17.999], [7.772, 5.668, 22.363], [9.523, 7.077, 21.88], [6.02, 8.334, 23.462], [2.521, 9.805, 22.075], [9.547, 10.452, 18.293], [6.371, 8.881, 15.819], [2.881, 6.239, 13.633], [4.63, 5.391, 16.531], [0.323, 8.775, 16.739], [4.565, 2.026, 14.75], [6.834, 7.424, 14.314], [1.736, 2.372, 15.816], [9.479, 0.766, 13.783], [9.91, 2.554, 17.891], [3.392, 1.78, 16.34], [2.405, 9.905, 13.73], [1.124, 0.686, 13.67], [7.997, 3.166, 20.028], [7.448, 1.71, 17.925], [0.972, 4.107, 17.053], [8.611, 7.068, 15.605], [8.442, 3.74, 16.196], [8.632, 9.175, 16.625], [1.494, 8.25, 14.197], [9.301, 9.206, 14.34], [4.196, 4.566, 14.08]]}, "structure_after_r2SCAN": {"cell_angstrom": [10.5, 10.5, 29.0], "elements": "Si O Si O O O O O O Si O O O O Si Si O Si O Si O O O O Si O Si Si O O Si O O Si Si Si O O O Si O Si O O O Si Si Si Si O O O O O O O O O O O Si Si O O Si O O Si O O O O Hf O O O O O O O O O O O Hf Hf Hf O Hf O O O O O Hf Hf O O Hf O Hf O O O Hf O O O O Hf Hf O O Hf O O O O Hf Hf O O Hf Hf O O Hf O O Hf O O O Hf Hf O O O Hf O Hf O Hf O O O Y Y O O Y O Y O Nb Nb O O O Y O O Y O O O", "tags": "1110101011001010111000011000011000001001101011011110011011100010000111001111212221121112122211122121222212112221222121112112111221111221122122221111111111111111111111", "positions_angstrom": [[5.031, 8.826, 11.666], [0.425, 0.375, 10.103], [1.106, 9.345, 10.315], [9.895, 1.526, 6.036], [6.004, 2.852, 12.184], [2.95, 8.216, 5.314], [2.547, 8.952, 9.618], [3.954, 6.67, 8.738], [8.075, 1.285, 11.812], [9.163, 2.341, 16.479], [7.539, 0.433, 5.267], [5.524, 9.154, 5.239], [1.15, 6.557, 12.116], [8.316, 4.594, 7.679], [7.797, 10.169, 11.459], [4.426, 3.384, 8.562], [3.478, 2.638, 12.505], [7.272, 4.315, 8.906], [1.764, 2.462, 10.37], [0.412, 2.685, 6.579], [1.203, 8.597, 7.225], [1.874, 0.763, 8.203], [1.94, 2.366, 6.162], [7.644, 5.46, 10.024], [8.709, 5.325, 11.288], [10.326, 4.081, 6.014], [7.068, 9.426, 5.709], [8.041, 10.284, 8.308], [0.317, 2.795, 8.208], [5.062, 8.678, 10.049], [3.019, 3.156, 11.085], [9.375, 7.399, 7.259], [2.1, 6.208, 6.808], [9.219, 7.242, 5.642], [4.06, 9.236, 5.968], [2.875, 1.327, 7.013], [2.491, 4.691, 11.323], [3.12, 4.274, 8.233], [8.546, 5.795, 5.317], [7.405, 2.769, 11.464], [6.419, 9.597, 12.076], [1.636, 7.568, 6.035], [8.717, 6.639, 12.209], [5.764, 4.244, 8.208], [7.372, 2.949, 9.838], [4.852, 3.027, 13.32], [8.265, 1.59, 6.144], [3.917, 8.314, 8.976], [1.148, 5.567, 10.866], [4.32, 3.05, 10.124], [7.71, 10.094, 9.853], [0.289, 7.352, 5.109], [3.415, 0.221, 5.969], [10.188, 4.912, 10.723], [5.049, 7.409, 12.429], [9.588, 9.929, 7.973], [8.336, 3.934, 12.089], [3.812, 9.763, 12.154], [8.958, 9.423, 12.259], [7.849, 1.303, 7.723], [10.303, 8.498, 8.023], [2.657, 5.803, 8.283], [1.492, 6.04, 9.359], [7.112, 9.356, 7.341], [8.732, 4.411, 6.135], [4.313, 8.902, 7.52], [8.168, 8.371, 5.107], [0.995, 1.641, 9.223], [1.121, 9.137, 11.886], [0.052, 8.295, 9.608], [4.19, 2.051, 7.659], [7.878, 3.098, 5.643], [5.301, 8.931, 16.629], [7.174, 5.076, 17.672], [4.322, 7.227, 15.184], [4.286, 3.34, 16.663], [1.489, 4.165, 23.43], [5.426, 0.471, 16.961], [4.991, 4.166, 23.43], [1.49, 9.414, 23.431], [10.242, 1.756, 21.421], [8.379, 0.396, 19.778], [2.782, 3.576, 18.87], [8.49, 9.413, 23.43], [8.714, 5.722, 16.327], [7.01, 4.004, 19.397], [6.914, 7.196, 18.911], [4.992, 9.414, 23.43], [1.581, 9.702, 18.103], [6.741, 9.731, 21.611], [6.739, 1.758, 21.421], [10.242, 9.731, 21.61], [2.057, 5.523, 15.07], [8.391, 5.904, 19.811], [10.35, 7.865, 13.186], [3.24, 8.264, 23.001], [4.987, 6.974, 23.368], [5.604, 7.085, 17.47], [10.242, 3.014, 23.003], [7.058, 5.814, 15.091], [4.991, 5.599, 21.9], [8.493, 4.165, 23.431], [8.493, 6.972, 23.371], [4.992, 1.724, 23.378], [9.915, 1.55, 19.214], [3.24, 4.483, 21.612], [6.591, 9.153, 18.408], [1.515, 0.748, 19.721], [10.242, 4.478, 21.608], [6.741, 3.014, 23.004], [10.242, 8.263, 23.002], [9.289, 1.21, 15.31], [1.491, 6.972, 23.375], [4.992, 0.352, 21.905], [3.235, 7.01, 21.417], [3.069, 5.858, 17.427], [1.492, 1.723, 23.376], [4.874, 0.367, 19.797], [10.285, 6.709, 19.128], [2.403, 7.332, 16.089], [3.243, 1.761, 21.423], [5.635, 2.629, 18.995], [3.455, 1.734, 19.331], [3.241, 3.016, 23.005], [3.336, 8.688, 17.352], [3.551, 10.179, 14.989], [3.262, 5.416, 19.298], [6.742, 4.482, 21.613], [6.742, 7.007, 21.419], [6.591, 0.731, 18.697], [8.646, 7.435, 17.749], [0.929, 8.278, 19.269], [1.376, 5.644, 19.817], [8.492, 0.349, 21.903], [1.49, 5.601, 21.901], [10.549, 5.624, 17.376], [5.272, 5.557, 19.735], [8.491, 1.722, 23.373], [1.492, 0.351, 21.904], [2.908, 0.887, 17.62], [8.493, 5.598, 21.901], [10.244, 7.007, 21.419], [6.741, 8.264, 23.001], [3.242, 9.735, 21.614], [10.24, 10.483, 17.823], [6.948, 8.866, 15.389], [3.235, 6.137, 13.352], [5.26, 5.307, 16.172], [0.859, 8.5, 16.576], [5.091, 1.92, 14.44], [6.99, 7.427, 13.809], [2.265, 2.265, 15.44], [9.974, 0.828, 13.352], [10.495, 2.578, 17.445], [3.899, 1.664, 15.986], [2.485, 9.872, 13.524], [1.598, 0.922, 13.197], [8.695, 3.145, 19.603], [8.03, 1.729, 17.487], [1.682, 4.013, 16.715], [9.346, 7.163, 14.826], [8.976, 3.802, 15.791], [9.286, 9.301, 16.229], [1.968, 8.001, 14.048], [10.452, 9.529, 14.316], [4.716, 4.545, 13.857]]}, "run_times": ["melt and quench of 2 cells with the learned potential PET-MAD, 64 runs (166 atoms): 2,129 to 5,341 s each on 4 vCPUs (AMD EPYC, Intel Xeon).", "r²SCAN relaxation, 128 runs (166 atoms): 112 to 781 s each on 16 vCPUs (AMD EPYC, Intel Xeon).", "HSE06 single point, 4 runs (166 atoms): 390 to 720 s each on 16 vCPUs (AMD EPYC, Intel Xeon)."]}